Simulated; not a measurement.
{"formula": "MgGeN2", "space_group": "I-42d", "property": "point defect", "of": {"defect": "interstitial Ge"}, "method": {"name": "r²SCAN supercell at one k-point, searched from several starting structures in PBEsol, corrected for its size, and set against HSE06's band edges", "program": "VASP 6.6.1, with our DFT code for the band edges and the permittivity, and pydefect 0.10.1 for the correction"}, "notes": ["Charges from +4 to 0 were calculated, in a supercell of 80 atoms whose images lie 9.8 Å apart. There, at one mean-value k-point, away from Γ, VASP relaxed 19 defect structures with PBEsol, and then, with r²SCAN, the best at each charge that the defect held. A relaxation stops, often at its first step in the second functional, once it is predicted to gain under 4 meV more in the first or 8 meV in the second, and that gain is counted. One that runs out of steps may have up to 50 meV left. The size correction (after Kumagai and Oba) uses a static permittivity of 8.3 to 9.7 by axis.", "The remaining notes are on the crystal's structure and ground state.", "The gap in r²SCAN is typically 20 to 30% too narrow, by our tests."], "caution": "Some of these results are doubtful; see the notes after them.", "structure": {"cell": {"a": 4.681, "c": 8.559}, "sites": [["Mg", "4a", 0, 0, 0], ["Ge", "4b", 0, 0, 0.5], ["N", "8d", 0.2889, 0.25, 0.125]], "relaxed_in": "r²SCAN", "starting_structure": "a calculated one from the Alexandria database"}, "values": {"host_band_gap_eV": 3.96, "stable_charges": [4, 3, 2, 1, 0], "further_charges_may_be_stable": true, "transition_levels": [{"charges": "+4/+3", "above_valence_band_eV": 0.62, "below_conduction_band_eV": 3.33}, {"charges": "+3/+2", "above_valence_band_eV": 1.41, "below_conduction_band_eV": 2.55}, {"charges": "+2/+1", "above_valence_band_eV": 2.69, "below_conduction_band_eV": 1.27}, {"charges": "+1/0", "above_valence_band_eV": 3.32, "below_conduction_band_eV": 0.64}], "formation_energy_with_fermi_level_at_valence_band_top_eV": {"+4": 0.3, "+3": 0.93, "+2": 2.33, "+1": 5.02, "0": 8.34}, "formation_energy_with_fermi_level_in_mid_gap_eV": 6.29, "growth_for_these_energies": {"chemical_potentials_from_elements_at_0_K_eV": {"Ge": 0.0}, "in_equilibrium_with": ["elemental Ge", "solid Mg₃N₂ from the Materials Project"]}, "unpaired_electrons": {"+4": 0, "+3": 1, "+2": 0, "+1": 1, "0": 0}, "capture_of_a_carrier": {"charge_before": 3, "captures": "electron", "zero_phonon_line_eV": 2.55, "relaxation_energy_eV": 0.99, "mean_phonon_energy_meV": 54, "huang_rhys_factor": 18.1, "classical_barrier_to_nonradiative_capture_eV": 0.62, "emission_peak_if_radiative_eV": 1.57, "emission_width_at_300_K_eV": 0.62}}, "ground_state": {"method": "r²SCAN", "program": "our DFT code", "energy_above_hull_meV_per_atom": 27, "magnetic_order": "none"}, "notes_on_the_results": {"notes": ["Aligned by the mean electrostatic potential, HSE06's valence-band top lies 0.58 eV below r²SCAN's, and its conduction-band bottom 0.17 eV above r²SCAN's, whose gap is 3.21 eV with the supercell's settings. Unless it is said below, a deep level stays put while those edges move, so its depth changes by that edge's shift.", "At a charge of +2, it has 2 N at 1.93 Å, and one Mg atom has moved 2.1 Å away from it. At a charge of +1, with one unpaired electron and 52% of the atoms' spin on one Ge, it has 2 N at 1.96 to 1.99 Å, and one Mg atom has moved 1.9 Å away from it. At a charge of +3, with one unpaired electron and 58% of the atoms' spin on one N and one Ge, it has 3 N at 1.91 to 2.21 Å, and one Mg atom has moved 2.2 Å away from it. At a charge of +4, it has 3 N at 1.85 to 2.01 Å, and one Mg atom has moved 1.8 Å away from it. At a charge of 0, it has 3 N at 2.13 to 2.53 Å and 1 Mg at 2.31 Å, and one Mg atom has moved 1.7 Å away from it.", "By these energies the crystal can't form from N₂ at 1000 K and 1 bar (−1.03 eV for N), so the growth that needs the least of that gas is taken, whether or not it is the best.", "At a charge of +3 the defect can capture an electron from the conduction-band bottom, which frees 2.55 eV. The atoms then move, by 2.8 amu^½ Å in mass-weighted distance, and give 0.99 eV to phonons, so the emission peaks at 1.57 eV. Of that relaxation, 0.17 eV is the correction for the cell's size, mostly for the ions' polarisation beyond it. The motion and its forces are only those within the cell. By the forces that set off that motion, the phonons' mean energy is 54 meV, and so the Huang–Rhys factor is 18. That makes the band 0.54 eV wide at half its height in the cold, and 0.62 eV at 300 K. The two states' parabolas cross 0.62 eV up, which is the classical barrier to capture without light. Any error in HSE06's gap passes into these energies. Stiff modes rule the phonons' mean energy, so the Huang–Rhys factor is a lower bound. In our tests in GaN, this method's emission peaks were 0.15 to 0.9 eV too low.", "No run was made at a negative charge, since the search stops where PBEsol shows no level of the defect's own for more electrons, so such a state isn't ruled out.", "The size correction reaches 4.0 eV, so the energy at a charge of +4 and +3 is less sure. Each charge's spin was chosen at a k-point that splits degenerate levels, and in PBEsol unless another came close there, so a higher one may be the true one. Only its likeliest places were calculated, so a lower one may have been missed. At a charge of +2 and +3 it has pushed one Mg so far that it may have taken that atom's site, and left that atom as the interstitial. The two may then cost less apart. Only the nearest neighbours are listed, so longer bonds may be left out. HSE06 often makes so wide a gap too narrow, by a few tenths of an eV or, in the widest, by over 2 eV, so levels may lie further from one edge or both than is given, and one just inside the true gap may be missed. The edges' error also passes into the formation energies of charged states, and of those with a shallow or localised carrier.", "The remaining notes are on the crystal's structure and ground state.", "The crystal lies 27 meV per atom above another structure of this formula, one from the Materials Project in space group Pna2_1."], "on_the_method": {"known_error": "This sort of defect wasn't checked systematically, but donors' levels deeper than 0.1 eV were 0.4 eV from measured ones on average, and anion vacancies' 0.6 eV; formation energies were 0.5 eV off for Schottky and Frenkel pairs, nearly all in halides, and a like calculation of neutral oxygen vacancies was 0.8 eV off."}}, "run_times": {"this_property": ["Our DFT code, r²SCAN single point (8 atoms, 5×5×5 k-mesh): 5 s on 4 vCPUs (AMD EPYC).", "Our DFT code, HSE06 single point with band energies (8 atoms, 75 k-points, bands at 2 k-points): 18 s on 16 vCPUs (AMD EPYC).", "Our DFT code, r²SCAN single point with band energies (8 atoms, 6×6×6 k-mesh, bands at 4 k-points): 6 s on 4 vCPUs (AMD EPYC).", "Our DFT code, r²SCAN DFPT Γ-point phonons, permittivity and Born charges with their ground state (8 atoms, 5×5×5 k-mesh, further k-points of its own for the field's response): 35 s on 4 vCPUs (AMD EPYC).", "pydefect, finite-size charge corrections, 20 runs: 2 to 3 s each on 4 vCPUs, summing to 47 s.", "Its runs, timed or not, include those on the perfect crystal, and any on an element, but not those behind its hull of competing phases."]}}